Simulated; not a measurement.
{"property": "binding of a point defect to a dislocation", "host": "InP", "host_structure": "zinc-blende", "dislocation": "90° Shockley partial", "burgers_vector": "1/6⟨112⟩, 2.41 Å long", "line": "⟨110⟩", "glide_plane": "{111}", "core": "In core", "form": "glide set, with the double-period reconstruction", "defect": "Sn in place of In", "series": ["Substitutes for In, and its vacancy, at the 90° Shockley partial (In core; double period) in InP, by defect", "Sn in place of In at the dislocations of InP, by dislocation"], "definition": "The defect's energy in the perfect crystal less that at its best place found at the core, each over the same cell without it, so that a positive value means attraction. The defect is defined by the atoms added and removed, and may take any shape. The main value has the Fermi level 64% of the way up each method's own gap, which is about as near to the middle as the clean cores stay neutral in HSE06, and on each side the charge that HSE06 makes stable there, among those found. The cores' own bands keep their filling.", "cell": "A periodic cell of 576 atoms, 16.7 Å long along the line, has two straight dislocations of opposite sign, joined by a ribbon of intrinsic stacking fault. Each lies 20 Å from the nearest other, and the cell was strained to cancel its mean stress, except along the line. The two cores are chemically unlike, and can carry opposite charges, which shifts each one's electrostatic potential. One dislocation takes the defect.", "method": "Plane-wave PAW DFT in our DFT code, at 0 K, with no vibrations or spin–orbit coupling. Every run has a cutoff of 330 eV (the middle of its fade, and below the program's default for many elements) and Gaussian smearing of 0.01 eV. r²SCAN relaxed the structures, at its own lattice. The values in HSE06 and a dielectric-dependent r²SCAN hybrid (10.3% exact exchange, which is 1/ε∞ in r²SCAN) are single points on those. Each supercell's energy follows our DFT code's search for lower electronic states, magnetic ones included. The reference is a perfect supercell of 576 atoms with the same length along the line. Forces are under 0.02 eV/Å, at the k-point (¼, ¼, ¼). Charged cells have Kumagai and Oba's correction, with r²SCAN's static permittivity (a mean of 12.7), and the two cells are aligned by the potential at the atoms farthest from the cores. A charge counts only where our own test finds its carriers bound to the defect, and not spread through the cell or along a core. A carrier that only a hybrid's own relaxation would trap is missed.", "search": "At the core the learned potential PET-MAD made 64 relaxations, from unlike sites and from random leaps. At each charge of the main search another learned potential relaxed 44 starts. DFT relaxed 19 structures: the lowest of those and some sites picked for their strain or bonding, and at other charges its own lowest and some with a bond opened. The perfect crystal was searched likewise, with 3 in DFT.", "known_errors": "This kind of calculation missed its small check against measurements. In Si, r²SCAN binds neutral O 44% and neutral B 90% more strongly than measured, and neutral Au 53% more weakly, though measurements average over sites. A weaker check of sites, mostly against images of nitride alloys, passed with 9 of 10: in eight cases in GaN, AlN and diamond (four from one experiment) r²SCAN puts the solute on the observed side of the core, as its size alone would, and in GaN it picks the dislocation that gathers more Al, but not the one that gathers more Mg. Binding energies in other hosts, and the charge levels, are unchecked. In 15 repeats, a cell with 1.8 times the atoms changed r²SCAN's binding by 0.025 eV (3%) on average, and by up to 0.08 eV (20%) for a charged dopant in GaAs. In 5, a longer line changed it by 0.016 eV (1%) on average. In 29 random cases, two searches from different seeds, one twice as wide and neither with exchanges of atoms, gave main values within 0.05 eV in 25. For a vacancy and an interstitial in SiC they differed by 0.6 and 0.7 eV (19 and 66%). In 6 cases the energy at some charge differed by over 0.1 eV, so the other charges and the levels are less sure. On 67 bindings in 14 semiconductors, r²SCAN in VASP differed by 0.024 eV (2%) on average, and at most by 0.18 eV (43%), for Cu in InP. That leaves out five in which VASP ended in another spin state, and those in which it gave no value. In 58 tests of r²SCAN, PBEsol and RPBE on small cells, these settings gave forces within 0.5% of those at 600 eV with the default cores.", "doubts": ["A charged defect's binding here includes the electrostatic potential of a charged line, which depends on the distance to the other core, and in a real crystal on its screening."], "charge": {"at_the_core": 1, "in_the_perfect_crystal": 1}, "binding_energy_eV": {"r²SCAN": 0.83, "HSE06": 0.84, "dielectric-dependent r²SCAN hybrid": 0.86}, "agreement": "All find attraction. They span 0.03 eV, or 4% of their mean size.", "by_charge": {"+3": {"r²SCAN at the core": "3 P + 1 In at 2.54–2.94 Å, 0.0 μB, but not stable while the clean core is neutral, so the core itself may hold these carriers", "r²SCAN in the perfect crystal": "not calculated"}, "+2": {"r²SCAN at the core": "3 P + 1 In at 2.56–2.93 Å, 1.0 μB, but not stable while the clean core is neutral, so the core itself may hold these carriers", "r²SCAN in the perfect crystal": "not calculated"}, "+1": {"r²SCAN at the core": "3 P + 1 In at 2.56–2.93 Å, 0.0 μB", "r²SCAN in the perfect crystal": "4 P at 2.54 Å, 0.0 μB", "binding_eV": {"r²SCAN": 0.83, "HSE06": 0.84}}, "0": {"r²SCAN at the core": "leaves electrons in a band", "r²SCAN in the perfect crystal": "leaves electrons in a band"}, "−1": {"r²SCAN at the core": "leaves electrons in a band", "r²SCAN in the perfect crystal": "leaves electrons in a band"}}, "charge_levels": {"about": "Transitions between the charges that count, in eV above the perfect crystal's valence edge, so with no shallow, hydrogen-like ones. HSE06 has only the charges that r²SCAN makes stable in or near its gap, at the core or in the crystal. The core's are given only within the window in which the clean core stays neutral, as judged by the clean array's bands and by opening a bond to trap two carriers.", "r²SCAN": {"crystal's_gap": 1.03, "in_the_perfect_crystal": "none found", "window": [0.54, 1.03], "at_the_core": "none found", "binding_eV_with_the_Fermi_level_at_the_window's_ends": [0.83, 0.83]}, "HSE06": {"crystal's_gap": 1.36, "in_the_perfect_crystal": "none found", "window": [0.82, 1.35], "at_the_core": "none found", "binding_eV_with_the_Fermi_level_at_the_window's_ends": [0.84, 0.84]}}, "by_place": {"about": "r²SCAN's binding at each unlike place that it relaxed, with the charge +1 there and in the perfect crystal.", "columns": ["x from the core's middle (Å)", "y", "the clean site's volume (% over the crystal's)", "nearest atoms", "binding (eV)"], "rows": [[-3.3, 1.0, 7.6, "3 P + 1 In at 2.56–2.93 Å", 0.83], [2.8, 1.0, 8.8, "3 P + 1 In at 2.54–2.94 Å", 0.82], [-1.0, 1.0, 4.5, "3 P + 1 In at 2.53–2.86 Å", 0.76], [-1.5, 4.3, -4.2, "4 P at 2.51–2.54 Å", 0.43], [9.4, -9.4, 0.0, "4 P at 2.54 Å", 0.01, "between the dislocations"]]}, "structures_in_r²SCAN": {"about": "Of the main states. Atoms are given in Å from the guest, with z along the line, and at the core y normal to {111}. The crystal's nearest neighbours are 2.56 Å apart. A Löwdin charge depends on its basis, and suits only a comparison of the two places.", "clean_core": {"period_ang": 8.35, "in_8.35_ang_of_line": {"rings_of_3_4_5_or_7_atoms": {"5": 4, "7": 8}, "atoms_without_their_four_usual_neighbours": {"In bonded to 1 In and 3 P": 4}}, "shortest_and_longest_bonds_ang": {"In–P": [2.5, 2.69], "In–In": [2.79, 2.79]}, "least_and_greatest_bond_angle_deg": [94, 139]}, "at_the_core": {"ang_from_the_core's_middle": 3.5, "side": "the extra half-plane's (compressed)", "clean_site's_Voronoi_volume_percent_over_the_crystal's": 7.6, "clean_site's_neighbours": {"In": 1, "P": 3}, "electron's_potential_energy_at_the_clean_site_over_the_far_atoms'_eV": 0.68, "nearest_atoms": "3 P + 1 In at 2.56–2.93 Å", "ang_off_its_site": 0.05, "host_atoms_that_moved_over_0.3_bonds": 0, "Lowdin_charge_e": 0.39, "moment_added_to_the_cell_muB": 0.0, "charge_correction_eV": 0.06, "atoms": ["Sn 0.00 0.00 0.00", "P -0.53 2.49 -0.22", "P -1.40 -0.99 1.90", "P -1.18 -0.96 -2.10", "In 2.60 0.01 1.36", "In 1.87 3.36 -0.28", "In -0.23 -0.16 4.02", "P 3.90 -1.01 -0.53", "In -0.78 -3.52 1.88", "In -1.67 3.30 1.91", "In -0.75 -3.52 -2.22", "In -3.80 -0.14 1.90", "P 0.67 -4.23 -0.17", "In -3.66 -0.14 -2.23", "P 3.01 2.48 1.80", "In -0.21 -0.17 -4.34", "P 2.15 -1.04 3.65", "In -1.66 3.29 -2.35", "P 3.02 2.45 -2.37"]}, "in_the_perfect_crystal": {"nearest_atoms": "4 P at 2.54 Å", "ang_off_its_site": 0.0, "host_atoms_that_moved_over_0.3_bonds": 0, "Lowdin_charge_e": 0.59, "moment_added_to_the_cell_muB": 0.0, "charge_correction_eV": 0.06, "atoms": ["Sn 0.00 0.00 0.00", "P -2.39 -0.85 0.00", "P 0.00 2.54 0.00", "P 1.20 -0.85 2.07", "P 1.20 -0.85 -2.07", "In -3.62 0.02 -2.12", "In 1.20 -3.44 -2.08", "In 3.64 0.02 -2.08", "In 3.64 0.02 2.08", "In 1.20 -3.44 2.08", "In -3.62 0.02 2.12", "In -1.22 3.41 2.12", "In -1.22 3.41 -2.12", "In -2.40 -3.44 0.00", "In 2.45 3.41 0.00", "In -0.02 0.02 4.20", "In -0.02 0.02 -4.20"]}}, "run_times": ["r²SCAN relaxation of the host alone in the dipole's cell, with a search for lower electronic states, in our DFT code (576 atoms): 53 s on one H100.", "a search of a defect's sites and shapes, with the learned potential PET-MAD, 2 runs (576 atoms): 217 to 369 s each on 16 vCPUs (AMD EPYC).", "r²SCAN relaxation of the defect in the dipole's cell, with a search for lower electronic states, in our DFT code, 19 runs (576 atoms): 49 to 170 s each on one H100.", "relaxations with a learned potential, and not DFT, 8 runs (576 atoms): 5 to 8 s each on one shared H100.", "r²SCAN relaxation of the host after the guest has left, in the dipole's cell, with a search for lower electronic states, in our DFT code (576 atoms): 69 s on one H100.", "HSE06 single point of the defect in the dipole's cell, with a search for lower electronic states, in our DFT code, 2 runs (576 atoms): 122 s each on one H100.", "HSE06 single point of the host alone in the dipole's cell, with a search for lower electronic states, in our DFT code (576 atoms): 114 s on one H100.", "r²SCAN relaxation of carriers that the clean core traps, in the dipole's cell, with a search for lower electronic states, in our DFT code (576 atoms): 54 s on one H100.", "HSE06 single point of carriers that the clean core traps, in the dipole's cell, with a search for lower electronic states, in our DFT code (576 atoms): 113 s on one H200.", "r²SCAN relaxation of carriers that the clean core traps, in the dipole's cell, with a search for lower electronic states, in our DFT code (576 atoms): 85 s on one H200.", "dielectric-dependent r²SCAN hybrid single point of the defect in the dipole's cell, with a search for lower electronic states, in our DFT code (576 atoms): 154 s on one H100.", "dielectric-dependent r²SCAN hybrid single point of the host alone in the dipole's cell, with a search for lower electronic states, in our DFT code (576 atoms): 139 s on one H200.", "r²SCAN relaxation of the host alone in the perfect supercell, with a search for lower electronic states, in our DFT code (576 atoms): 46 s on one H100.", "r²SCAN relaxation of the defect in the perfect supercell, with a search for lower electronic states, in our DFT code, 3 runs (576 atoms): 51 to 76 s each on one H100.", "HSE06 single point of the defect in the perfect supercell, with a search for lower electronic states, in our DFT code (576 atoms): 124 s on one H100.", "HSE06 single point of the host alone in the perfect supercell, with a search for lower electronic states, in our DFT code (576 atoms): 111 s on one H200.", "dielectric-dependent r²SCAN hybrid single point of the defect in the perfect supercell, with a search for lower electronic states, in our DFT code (576 atoms): 165 s on one H100.", "dielectric-dependent r²SCAN hybrid single point of the host alone in the perfect supercell, with a search for lower electronic states, in our DFT code (576 atoms): 148 s on one H200."]}